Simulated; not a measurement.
{"formula": "CaSnF4", "space_group": "P4/mmm", "property": "electric field gradients and quadrupole couplings", "method": {"name": "r²SCAN", "program": "dft", "known_error": "In our tests on 74 crystals, 83 quadrupole couplings of various elements lay typically 10% from the measured ones, and within 25% four times in five, though small ones can be far off."}, "notes": ["The gradients are for atoms at rest. Vzz is the tensor's principal value of largest size. A coupling is the size of eQVzz/h, for the isotope's tabulated quadrupole moment Q (Stone, IAEA, INDC(NDS)-0833, 2021).", "Spin–orbit coupling is left out, which can move the gradients at and beside Sn. In our tests it moved some heavy elements' by next to nothing, and Bi's in Bi₂Se₃ by over half.", "The remaining notes are on the crystal's structure and ground state.", "The gap of a halide in r²SCAN is typically 25 to 35% too narrow, by our tests."], "structure": {"cell": {"a": 3.957, "c": 5.707}, "sites": [["Ca", "1a", 0, 0, 0], ["Sn", "1d", 0.5, 0.5, 0.5], ["F", "4i", 0, 0.5, 0.2344]], "relaxed_in": "r²SCAN", "starting_structure": "a calculated one from the Materials Project"}, "values": {"sites": {"Ca": {"Vzz_1e21_V_per_m2": 0.49, "asymmetry": 0.0, "Vzz_axis": "along c", "isotope": "43Ca", "quadrupole_coupling_size_MHz": 0.483, "highest_NQR_line_MHz": 0.103}, "Sn": {"Vzz_1e21_V_per_m2": -0.92, "asymmetry": 0.0}, "F": {"Vzz_1e21_V_per_m2": -0.67, "asymmetry": 0.25}}}, "ground_state": {"method": "r²SCAN", "program": "dft", "energy_above_hull_meV_per_atom": 88, "magnetic_order": "none"}, "run_times": {"this_property": ["r²SCAN single point with electric field gradients (6 atoms, 400 k-points): 4 s on 4 vCPUs (AMD EPYC)."]}}